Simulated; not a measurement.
{"formula": "LiYb2Cl5", "space_group": "C2/c", "property": "refractive index and optical absorption", "method": {"name": "r²SCAN with spin–orbit coupling, by independent particles, with the shift that would give HSE06's gap without the coupling, and without excitons, local fields or phonons", "program": "dft", "known_error": "We have no test on compounds of ytterbium, and in our tests on 54 other crystals with direct gaps over 1.2 eV, it missed the refractive index measured below the gap by 3% on average."}, "notes": ["Each transition is smeared by 0.1 eV, which limits how well an onset is placed.", "HSE06 puts ytterbium's filled 4f levels too high, so a gap that starts from them is too narrow, and far too narrow with the coupling.", "The remaining notes are on the crystal's structure and ground state.", "r²SCAN binds trivalent Yb too weakly, by about 0.6 eV for each Yb atom beyond its usual error, and divalent YbCl₂ by 0.4, in our tests against measurement.", "r²SCAN puts ytterbium's filled 4f states too high, so the real gap may be much wider than r²SCAN's.", "With spin–orbit coupling a gap in r²SCAN is usually too narrow, so it needn't be nearer the real one than the gap without."], "caution": "Some of these results are doubtful; see the notes after them.", "structure": {"cell": {"a": 15.224, "b": 6.469, "c": 7.112, "beta": 95.66}, "sites": [["Li", "4c", 0.25, 0.25, 0], ["Yb", "8f", 0.1036, 0.2257, 0.5697], ["Cl", "4e", 0, 0.0681, 0.25], ["Cl", "8f", 0.0915, 0.3812, 0.925], ["Cl", "8f", 0.219, 0.0727, 0.3159]], "relaxed_in": "r²SCAN", "starting_structure": "a calculated one from the Materials Project"}, "values": {"refractive_index_at_long_wavelengths": 1.84, "electronic_permittivity": 3.39, "refractive_index_at_589_nm": 1.89, "refractive_index_at_589_nm_by_polarisation": {"perpendicular to the bc plane": 1.87, "along b": 1.89, "along c": 1.9}, "birefringence_at_long_wavelengths": 0.022, "birefringence_at_589_nm": 0.026, "abbe_number": 23, "onset_of_direct_absorption_at_1_per_μm_eV": 3.43, "onset_above_band_gap_eV": 0.2, "onset_of_direct_absorption_at_10_per_μm_eV": 3.9, "direct_absorption_at_589_nm_per_μm": 0, "efficiency_of_an_ideal_solar_cell_0.5_μm_thick_by_direct_absorption_percent": 1.6}, "ground_state": {"method": "r²SCAN", "program": "dft", "energy_above_hull_meV_per_atom": 6, "magnetic_order": "none"}, "notes_on_the_results": {"notes": ["The shift to HSE06's gap, of 2.21 eV, is probably set by d or f levels. It would then be false for the other transitions, and this spectrum far from the real one.", "Every transition is moved up by 2.21 eV, which without the coupling would make the least direct gap 3.80 eV, as in HSE06. The coupling narrows r²SCAN's least direct gap by 0.56 eV, to 1.03 eV, which the shift makes 3.23 eV. It narrows r²SCAN's band gap by 0.56 eV, and the same change turns the 3.79 eV in HSE06 into 3.23 eV.", "The polarisations' onsets lie close together: their spread, from where one reaches 1 per μm to where all do, is 0.05 eV.", "Up to 10 eV, the mean ε₂, smoothed, has peaks of 1.5 at 4.1 eV and 1.3 at 5.4 eV.", "Without the coupling, by the same functional and shift, absorption would reach 1 per μm at 3.99 eV, which is 0.20 eV above its band gap of 3.79 eV; the index at 589 nm would be 1.86; the Abbe number would be 29.6; a film's efficiency would be 0.0%.", "The shift exceeds the unshifted direct gap with the coupling, so the strength of the absorption near the edge is uncertain. r²SCAN misplaces the f levels of Yb, so the transitions from or to them are unreliable."]}, "run_times": {"this_property": ["r²SCAN single point (16 atoms, 36 k-points): 12 s on 4 vCPUs (AMD EPYC).", "HSE06 single point with band energies (16 atoms, 36 k-points, bands at 4 k-points): 3.0 min on 16 vCPUs (AMD EPYC).", "r²SCAN+SOC single point with band energies (16 atoms, 36 k-points, with a search for the band edges over many further k-points): 7.0 min on 16 vCPUs (AMD EPYC).", "r²SCAN+SOC single point with independent-particle optics (16 atoms, 100 k-points, 800-point k-mesh for the optics, 172 empty bands): 39 min on 32 vCPUs (AMD EPYC).", "r²SCAN single point with independent-particle optics (16 atoms, 100 k-points, 800-point k-mesh for the optics, 86 empty bands): 2.4 min on 16 vCPUs (AMD EPYC).", "r²SCAN single point with independent-particle optics (16 atoms, 50 k-points, 86 empty bands): 8.1 min on 4 vCPUs (AMD EPYC).", "Together these used 25 vCPU-hours."]}}